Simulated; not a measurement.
{"material": "amorphous SiO₂/largely crystalline HfO₂ with an oxide layer of 75% Ti and 25% W", "family": "dipole layers between amorphous silica and largely crystalline hafnia", "design": {"dopant": "W", "codopant": "Ti", "share": 75}, "added_cations_1e14_per_cm2": {"Ti": 5.44, "W": 1.81}, "method": "Learned potentials made this structure. NEP89 quenched the two films, and PET-MAD relaxed them, and then, with every mass set to 25 u, melted the middle of the stack at 5000 K, held it at 3200 K for 4.5 ps, cooled it to 1400 K in 9 ps and then to 100 K, and relaxed it. r²SCAN at 500 eV (PAW, Γ point, dipole correction) then relaxed it for up to 12 steps, towards 0.12 eV/Å. Atoms tagged 0 stayed where the potentials put them, and those tagged 2 moved as one body. The undoped stacks' and crystalline oxides' values were calculated beforehand in the DFT code, with the same PAW files. A threshold shift is the vacuum step of a blank, which is the same stack with a layer of HfO₂, less this stack's.", "check_against_measurements": "This method missed its check: for six elements, differences between mean shifts were 0.32 V off, where 0.25 was allowed and predicting no change gives 0.44. That supports a large change's direction, and not its size. The other quantities are unchecked. Measured with Ti alone, in other stacks: about +0.25 V for 1 nm of its oxide (Maeng et al., Applied Physics Letters 96, 082905, 2010). No measured shift was compared for W.", "limits": "There is no silicon channel, gate metal or fixed charge, and the layer was put at the interface by hand. The potentials have no explicit long-range electrostatics. PET-MAD's energies favour large dipoles more than r²SCAN's do, so it probably exaggerates differences between layers. The slab's free faces can set its gap. The melt's height is fixed by an assumed volume for each oxide, which the added thickness mostly repeats.", "note": "This is one small glass. Its step scatters from glass to glass by 0.6 to 1.2 V, depending on the layer, so only the mean of many is a prediction. A state's shares are as the DFT code divides it among the atoms, and another division would give other shares.", "zero_of_the_shifts": "The blank only adds HfO₂ to HfO₂, which should shift nothing, yet its vacuum step lies 0.26 ± 0.05 V from that of the stack with no layer, for an unknown cause. So the zero of these shifts is unsure by about that much, and those from the blank were mostly more negative than the measured ones. This layer's mean shift is negative from the blank and positive from the stack with no layer, so the calculation doesn't show which way it moves a threshold.", "threshold_shift_of_all_cells_V": {"mean": -0.244, "standard_error": 0.078, "cells": 125, "mean_from_the_stack_with_no_layer": 0.011}, "r2SCAN": {"vacuum_step_hafnia_less_silica_eV": -0.25, "slab_gap_eV": 2.974, "highest_filled_state_shares": {"O": 0.93, "Si": 0.01, "Hf": 0.01, "W": 0.0, "Ti": 0.05}, "lowest_empty_state_shares": {"O": 0.42, "Si": 0.26, "Hf": 0.01, "W": 0.25, "Ti": 0.06}, "threshold_shift_V": -1.575, "largest_force_left_eV_per_angstrom": 0.09, "dopants": {"Ti": {"effective_coordination_number": 3.99, "oxygen_bond_angstrom": 1.834, "share_of_its_oxygens_on_Si": 0.17, "share_of_its_oxygens_on_Hf": 0.62}, "W": {"effective_coordination_number": 5.12, "oxygen_bond_angstrom": 1.888, "share_of_its_oxygens_on_Si": 0.08, "share_of_its_oxygens_on_Hf": 0.5}}, "Si_O_Si_bridges": 42, "oxygens_on_one_Si": 11, "O_O_bonds": 0}, "structure_from_the_learned_potentials": {"cell_angstrom": [10.5, 10.5, 29.0], "elements": "O Si O O O O O O Si Si O O O Si O O O Si O O Si O O O Si Si O Si Si Si Si O O O O O O Si Si O Si O Si O O O O O Si Si O O O Si O O O Si O O Si O Si O O Si Si O O O O O Hf O O O Hf O O O O O O O O O Hf O Hf O O O O O O O Hf O O O O O Hf O Hf O O O Hf O Hf Hf Hf O O O Hf O Hf Hf O O O Hf Hf O Hf O Hf O O Hf O O O Hf O Hf Hf Hf O Hf O O O O O W Ti Ti O O Ti Ti W O O O O Ti O O Ti O O O O O O O", "tags": "11000011000111110101000110110001100010001001010111000100100101010110100021211122221122221212212211122111121222221212111121122122212211111212211111111111111111111111111111", "positions_angstrom": [[9.404, 3.977, 11.644], [0.536, 1.422, 8.926], [7.84, 9.416, 5.503], [8.157, 5.403, 7.292], [1.144, 0.239, 5.75], [3.814, 4.537, 5.49], [5.911, 8.924, 10.285], [6.922, 0.871, 9.429], [5.002, 1.686, 6.025], [2.759, 5.348, 6.453], [5.724, 2.92, 5.279], [5.159, 1.682, 12.24], [4.45, 0.454, 9.822], [2.201, 9.399, 12.563], [7.375, 5.663, 11.175], [5.28, 7.02, 11.996], [7.448, 3.324, 8.801], [8.946, 5.392, 11.047], [1.737, 1.59, 7.872], [2.195, 9.26, 14.149], [8.158, 5.497, 5.665], [0.932, 2.723, 5.552], [3.029, 6.828, 5.871], [9.349, 5.165, 9.48], [10.033, 8.227, 11.6], [9.995, 9.21, 8.555], [9.792, 8.692, 10.031], [1.578, 1.945, 11.793], [6.322, 9.556, 6.069], [4.019, 7.942, 6.487], [8.679, 4.283, 8.343], [5.17, 5.616, 9.858], [1.123, 8.406, 11.873], [1.177, 5.092, 6.352], [6.14, 9.698, 7.687], [0.122, 8.522, 5.507], [1.035, 2.821, 13.012], [4.744, 5.787, 8.349], [5.435, 4.437, 5.734], [9.903, 0.354, 8.605], [5.772, 5.598, 11.392], [5.652, 0.36, 5.409], [0.051, 3.935, 6.13], [5.345, 4.41, 12.38], [9.838, 3.474, 7.524], [5.214, 2.906, 9.922], [8.956, 8.503, 7.543], [1.73, 0.383, 12.11], [2.728, 9.539, 18.908], [6.267, 2.274, 8.899], [4.578, 7.365, 7.924], [5.369, 8.294, 5.655], [9.338, 4.465, 5.176], [5.25, 8.605, 11.756], [8.583, 6.984, 5.265], [2.973, 9.179, 6.396], [2.933, 2.402, 11.043], [1.333, 9.26, 6.354], [5.412, 1.902, 7.57], [0.559, 1.977, 10.379], [9.041, 8.372, 5.921], [3.718, 9.12, 11.989], [1.845, 1.586, 6.252], [9.043, 9.04, 12.553], [5.596, 4.886, 7.296], [4.422, 1.812, 10.832], [5.819, 10.169, 9.257], [3.397, 1.702, 5.842], [2.858, 9.167, 17.347], [3.217, 5.222, 8.036], [0.969, 8.95, 7.91], [6.674, 5.241, 5.035], [6.474, 7.721, 23.538], [5.211, 3.145, 15.291], [10.43, 5.982, 23.912], [1.918, 8.219, 19.486], [2.536, 8.082, 15.718], [8.035, 2.182, 16.367], [2.372, 9.478, 23.959], [5.177, 9.47, 23.908], [2.691, 4.223, 22.135], [10.471, 4.234, 21.948], [3.82, 9.893, 20.067], [2.64, 2.99, 16.533], [2.373, 5.972, 23.953], [7.946, 0.724, 22.148], [6.472, 0.721, 23.535], [7.618, 9.474, 23.965], [10.309, 4.357, 19.816], [10.477, 0.725, 21.952], [6.694, 9.749, 15.551], [10.422, 2.485, 23.902], [2.696, 0.723, 22.144], [9.768, 9.508, 20.163], [5.227, 7.715, 21.95], [7.949, 7.728, 22.154], [3.006, 6.415, 18.849], [3.791, 4.304, 18.322], [10.186, 4.43, 14.492], [5.22, 4.22, 21.942], [2.366, 2.477, 23.954], [9.257, 10.183, 15.358], [5.484, 0.667, 19.698], [6.54, 2.41, 20.112], [2.846, 2.364, 18.464], [10.479, 7.739, 21.959], [0.722, 4.649, 16.725], [7.943, 4.229, 22.142], [3.811, 5.972, 22.425], [7.614, 2.474, 23.954], [9.061, 5.978, 22.438], [1.223, 4.226, 23.532], [5.3, 4.097, 19.834], [5.226, 0.717, 21.947], [8.824, 4.385, 18.416], [5.176, 5.966, 23.904], [5.922, 1.215, 16.182], [9.586, 1.095, 18.108], [10.445, 7.621, 19.756], [4.022, 4.556, 16.23], [5.172, 2.473, 23.901], [7.602, 3.636, 13.575], [2.67, 4.588, 14.639], [1.229, 7.728, 23.542], [1.223, 0.727, 23.536], [6.552, 5.685, 19.691], [3.812, 9.474, 22.43], [7.618, 5.971, 23.963], [9.056, 2.478, 22.428], [6.419, 3.809, 18.007], [10.428, 9.486, 23.923], [3.807, 2.474, 22.424], [3.936, 2.442, 20.25], [1.808, 0.421, 18.904], [6.497, 9.428, 20.06], [8.032, 10.301, 13.767], [1.096, 2.792, 19.43], [6.469, 4.222, 23.53], [0.054, 0.881, 19.835], [9.065, 9.478, 22.442], [2.697, 7.726, 22.147], [7.898, 2.458, 18.551], [9.226, 2.457, 20.288], [9.289, 6.089, 20.386], [0.504, 1.998, 15.556], [7.312, 7.393, 18.282], [0.748, 7.154, 15.282], [7.204, 5.671, 17.702], [5.194, 9.369, 14.64], [10.228, 6.232, 16.36], [5.71, 5.769, 16.716], [4.36, 0.265, 15.311], [6.091, 7.714, 19.817], [9.301, 3.168, 13.234], [1.191, 3.683, 15.21], [2.974, 6.295, 16.828], [6.78, 0.821, 18.078], [1.203, 5.773, 19.552], [6.139, 9.335, 12.933], [9.511, 1.161, 16.252], [9.766, 6.631, 11.643], [9.073, 1.388, 13.146], [5.919, 2.938, 13.494], [10.228, 7.284, 17.806], [4.609, 7.695, 18.889], [4.399, 1.219, 17.946], [6.661, 1.323, 14.22], [4.366, 7.828, 15.023], [3.971, 5.676, 20.401], [8.366, 5.883, 16.302]]}, "structure_after_r2SCAN": {"cell_angstrom": [10.5, 10.5, 29.0], "elements": "O Si O O O O O O Si Si O O O Si O O O Si O O Si O O O Si Si O Si Si Si Si O O O O O O Si Si O Si O Si O O O O O Si Si O O O Si O O O Si O O Si O Si O O Si Si O O O O O Hf O O O Hf O O O O O O O O O Hf O Hf O O O O O O O Hf O O O O O Hf O Hf O O O Hf O Hf Hf Hf O O O Hf O Hf Hf O O O Hf Hf O Hf O Hf O O Hf O O O Hf O Hf Hf Hf O Hf O O O O O W Ti Ti O O Ti Ti W O O O O Ti O O Ti O O O O O O O", "tags": "11000011000111110101000110110001100010001001010111000100100101010110100021211122221122221212212211122111121222221212111121122122212211111212211111111111111111111111111111", "positions_angstrom": [[9.588, 3.864, 11.677], [0.562, 1.384, 8.948], [7.84, 9.416, 5.503], [8.157, 5.403, 7.292], [1.144, 0.239, 5.75], [3.814, 4.537, 5.49], [6.002, 8.855, 10.232], [6.943, 0.842, 9.422], [5.002, 1.686, 6.025], [2.759, 5.348, 6.453], [5.724, 2.92, 5.279], [5.133, 1.49, 12.189], [4.46, 0.374, 9.759], [2.311, 9.198, 12.469], [7.444, 5.399, 11.156], [5.44, 6.879, 11.956], [7.448, 3.324, 8.801], [9.031, 5.234, 11.068], [1.737, 1.59, 7.872], [2.329, 8.98, 14.04], [8.158, 5.497, 5.665], [0.932, 2.723, 5.552], [3.029, 6.828, 5.871], [9.409, 5.087, 9.489], [10.112, 8.094, 11.528], [9.995, 9.21, 8.555], [9.829, 8.603, 9.99], [1.666, 1.767, 11.786], [6.322, 9.556, 6.069], [4.019, 7.942, 6.487], [8.679, 4.283, 8.343], [5.219, 5.548, 9.832], [1.205, 8.258, 11.751], [1.177, 5.092, 6.352], [6.14, 9.698, 7.687], [0.122, 8.522, 5.507], [1.211, 2.606, 13.064], [4.744, 5.787, 8.349], [5.435, 4.437, 5.734], [9.903, 0.354, 8.605], [5.839, 5.426, 11.366], [5.652, 0.36, 5.409], [0.051, 3.935, 6.13], [5.37, 4.241, 12.333], [9.838, 3.474, 7.524], [5.232, 2.836, 9.928], [8.956, 8.503, 7.543], [1.88, 0.212, 12.07], [2.927, 9.148, 18.722], [6.289, 2.246, 8.89], [4.578, 7.365, 7.924], [5.369, 8.294, 5.655], [9.338, 4.465, 5.176], [5.348, 8.451, 11.682], [8.583, 6.984, 5.265], [2.973, 9.179, 6.396], [2.946, 2.307, 10.973], [1.333, 9.26, 6.354], [5.412, 1.902, 7.57], [0.589, 1.818, 10.438], [9.041, 8.372, 5.921], [3.797, 8.908, 11.837], [1.845, 1.586, 6.252], [9.129, 8.926, 12.454], [5.596, 4.886, 7.296], [4.43, 1.714, 10.784], [5.85, 10.126, 9.252], [3.397, 1.702, 5.842], [3.019, 8.813, 17.15], [3.217, 5.222, 8.036], [0.969, 8.95, 7.91], [6.674, 5.241, 5.035], [6.689, 7.304, 23.343], [5.359, 2.862, 15.187], [10.645, 5.566, 23.717], [2.114, 7.835, 19.297], [2.646, 7.71, 15.555], [8.228, 1.815, 16.192], [2.587, 9.062, 23.764], [5.392, 9.053, 23.713], [2.906, 3.806, 21.94], [10.686, 3.817, 21.754], [4.028, 9.495, 19.868], [2.854, 2.623, 16.341], [2.588, 5.556, 23.758], [8.162, 0.307, 21.952], [6.688, 0.305, 23.34], [7.834, 9.058, 23.77], [10.519, 3.96, 19.623], [10.692, 0.309, 21.757], [6.835, 9.514, 15.447], [10.638, 2.069, 23.708], [2.912, 0.307, 21.949], [9.973, 9.099, 19.968], [5.442, 7.299, 21.755], [8.164, 7.312, 21.959], [3.195, 6.037, 18.704], [3.967, 3.931, 18.152], [10.299, 4.076, 14.551], [5.435, 3.803, 21.747], [2.582, 2.061, 23.759], [9.394, 9.802, 15.23], [5.696, 0.271, 19.526], [6.752, 2.021, 19.946], [3.038, 1.977, 18.29], [10.694, 7.323, 21.764], [0.978, 4.258, 16.605], [8.158, 3.813, 21.947], [4.026, 5.556, 22.23], [7.829, 2.058, 23.758], [9.276, 5.562, 22.243], [1.438, 3.81, 23.337], [5.506, 3.702, 19.648], [5.441, 0.3, 21.752], [9.031, 3.98, 18.221], [5.391, 5.549, 23.709], [6.078, 0.931, 16.076], [9.774, 0.693, 17.935], [10.636, 7.209, 19.549], [4.185, 4.272, 16.1], [5.387, 2.057, 23.706], [7.642, 3.494, 13.493], [2.853, 4.245, 14.5], [1.444, 7.312, 23.347], [1.438, 0.31, 23.342], [6.769, 5.281, 19.512], [4.027, 9.057, 22.236], [7.834, 5.554, 23.768], [9.272, 2.062, 22.234], [6.607, 3.406, 17.82], [10.644, 9.07, 23.728], [4.022, 2.057, 22.229], [4.141, 2.044, 20.053], [2.017, 0.032, 18.744], [6.697, 9.025, 19.895], [8.132, 10.1, 13.708], [1.295, 2.392, 19.229], [6.684, 3.806, 23.335], [0.254, 0.469, 19.643], [9.28, 9.062, 22.248], [2.912, 7.309, 21.952], [8.108, 2.073, 18.393], [9.439, 2.054, 20.099], [9.486, 5.678, 20.185], [0.774, 1.573, 15.48], [7.538, 7.009, 18.123], [0.918, 6.721, 15.067], [7.404, 5.286, 17.536], [5.313, 9.072, 14.574], [10.419, 5.765, 16.147], [5.883, 5.43, 16.591], [4.503, -0.003, 15.186], [6.281, 7.313, 19.628], [9.33, 3.028, 13.266], [1.422, 3.259, 15.073], [3.134, 5.968, 16.684], [6.987, 0.442, 17.92], [1.419, 5.382, 19.43], [6.222, 9.176, 12.857], [9.708, 0.789, 16.088], [9.794, 6.518, 11.633], [9.234, 1.229, 13.237], [5.978, 2.71, 13.415], [10.454, 6.824, 17.612], [4.806, 7.319, 18.688], [4.6, 0.842, 17.767], [6.762, 1.115, 14.065], [4.481, 7.501, 14.867], [4.209, 5.296, 20.212], [8.521, 5.511, 16.124]]}, "run_times": ["melt and quench of 2 cells with the learned potential PET-MAD, 64 runs (170 atoms): 3,708 to 6,446 s each on 4 vCPUs (AMD EPYC).", "r²SCAN relaxation, 128 runs (170 atoms): 111 to 1,023 s each on 16 vCPUs (AMD EPYC, Intel Xeon).", "HSE06 single point, 4 runs (170 atoms): 633 to 946 s each on 16 vCPUs (AMD EPYC, Intel Xeon)."]}